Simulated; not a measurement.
{"formula": "Ca8PdN4", "space_group": "F-43m", "property": "electric field gradients and quadrupole couplings", "method": {"name": "r²SCAN", "program": "dft", "known_error": "In our tests on 74 crystals, 83 quadrupole couplings of various elements lay typically 10% from the measured ones, and within 25% four times in five, though small ones can be far off."}, "notes": ["The gradients are for atoms at rest. Vzz is the tensor's principal value of largest size. A coupling is the size of eQVzz/h, for the isotope's tabulated quadrupole moment Q (Stone, IAEA, INDC(NDS)-0833, 2021). A site's number counts its element's sites in the structure's order."], "caution": "The crystal's structure or ground state is in some doubt; see the notes after the results.", "structure": {"cell": {"a": 10.533}, "sites": [["Ca", "16e", 0.1453, 0.1453, 0.1453], ["Ca", "16e", 0.6082, 0.6082, 0.6082], ["Pd", "4a", 0, 0, 0], ["N", "16e", 0.3761, 0.3761, 0.3761]], "relaxed_in": "r²SCAN", "starting_structure": "a calculated one from the Alexandria database"}, "values": {"sites": {"Ca1": {"Vzz_1e21_V_per_m2": 1.93, "asymmetry": 0.0, "isotope": "43Ca", "quadrupole_coupling_size_MHz": 1.91, "highest_NQR_line_MHz": 0.409}, "Ca2": {"Vzz_1e21_V_per_m2": 1.09, "asymmetry": 0.0, "isotope": "43Ca", "quadrupole_coupling_size_MHz": 1.07, "highest_NQR_line_MHz": 0.23}, "Pd": {"Vzz_1e21_V_per_m2": 0.0}, "N": {"Vzz_1e21_V_per_m2": -0.71, "asymmetry": 0.0, "Vzz_axis": "along ⟨111⟩", "isotope": "14N", "quadrupole_coupling_size_MHz": 0.351, "highest_NQR_line_MHz": 0.263}}}, "ground_state": {"method": "r²SCAN", "program": "dft", "energy_above_hull_meV_per_atom": 82, "magnetic_order": "none"}, "notes_on_the_results": {"notes": ["Among the atoms of N, Vzz lies along 4 different directions.", "By Löwdin's projections, N's p orbital along the axis of Vzz holds 1.45 electrons, and the two across it 1.46 each on average. These counts move charge from anions to cations, so they compare only between sites with like neighbours, and to about 0.03 electron. In our tests an imbalance of under 0.2 electron followed the gradient poorly.", "The remaining notes are on the crystal's structure and ground state.", "In r²SCAN, a gap as narrow as this crystal's is often half the real one, or less."]}, "run_times": {"this_property": ["r²SCAN single point with electric field gradients (13 atoms, 5×5×5 k-mesh): 9 s on 4 vCPUs (AMD EPYC).", "r²SCAN single point (13 atoms, 5×5×5 k-mesh): 14 s on 4 vCPUs (AMD EPYC).", "Together these used 92 vCPU-seconds."]}}